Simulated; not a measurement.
{"formula": "LaBO3", "space_group": "P2_1/m", "property": "effective masses", "method": {"name": "r²SCAN without spin–orbit coupling or phonons, as the bare bands' conductivity masses, averaged over each edge's carriers at 300 K", "program": "The DFT code and BoltzTraP2 26.3.1", "known_error": "We have no test on bands as narrow as its electrons', whose masses depend strongly on the functional, and whose real carriers often hop as small polarons, while in our tests the holes' masses of nine semiconductors were 13% off HSE06's."}, "notes": ["A carrier's mass is the harmonic mean over directions.", "The distance to the next band is the least at one k-point, among the states within 0.1 eV of the edge.", "Coordinates of k are in the reciprocal axes of the conventional cell.", "The remaining notes are on the crystal's structure and ground state.", "A real form can lie above another if it is made at high pressure or temperature. DFT can also misrank two forms, as r²SCAN puts rutile above anatase, and hcp Co above bcc.", "The gap in r²SCAN is typically 20 to 30% too narrow, by our tests."], "caution": "Some of these results are doubtful; see the notes after them.", "structure": {"cell": {"a": 4.187, "b": 5.09, "c": 6.339, "beta": 107.86}, "sites": [["La", "2e", 0.1199, 0.25, 0.2756], ["B", "2e", 0.4973, 0.25, 0.753], ["O", "2e", 0.8263, 0.25, 0.8837], ["O", "4f", 0.3421, 0.0173, 0.6721]], "relaxed_in": "r²SCAN", "starting_structure": "a measured one from the Crystallography Open Database"}, "values": {"electron_mass_mₑ": 3.0, "electron_masses_by_direction_mₑ": {"along b": 1.9, "at 3° from the normal to the ab plane": 2.8, "at 3° from a": 9.1}, "electron_density_of_states_mass_mₑ": 4.2, "effective_density_of_conduction_states_at_300_K_per_cm3": 2.2e+20, "conduction_bottom_at": "near k = (0.11, 0, −0.08)", "distance_to_the_next_conduction_band_eV": 0.29, "hole_mass_mₑ": 1.5, "hole_masses_by_direction_mₑ": {"at 18° from the normal to the bc plane": 1.1, "along b": 1.1, "at 18° from c": 6.2}, "hole_density_of_states_mass_mₑ": 1.9, "effective_density_of_valence_states_at_300_K_per_cm3": 6.6e+19, "valence_top_at": "zone-boundary point k = (0.5, 0, 0)", "distance_to_the_next_valence_band_eV": 0.37}, "ground_state": {"method": "r²SCAN", "program": "dft", "energy_above_hull_meV_per_atom": 16, "magnetic_order": "none"}, "notes_on_the_results": {"notes": ["HSE06 puts the conduction bottom near k = (0.17, 0, −0.27), so the electrons' masses may differ from these.", "The remaining notes are on the crystal's structure and ground state.", "The crystal lies 16 meV per atom above another structure of this formula, a measured one (COD 2208746) in space group Pnma."]}, "run_times": {"this_property": ["r²SCAN single point with band energies (10 atoms, 72 k-points, bands at 126 k-points): 10 s on 4 vCPUs (AMD EPYC).", "r²SCAN single point with band energies, 4 runs (10 atoms, 72 k-points): from 4 s (bands at 258 k-points) to 15 s (bands at 320 k-points) on 16 vCPUs, summing to 32 s.", "BoltzTraP2, band interpolation and Boltzmann transport (10 atoms, 5 bands, 624 irreducible k-points): 9 s on 4 vCPUs (AMD EPYC).", "Together these used 9.8 vCPU-minutes."]}}